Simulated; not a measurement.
{"material": "amorphous SiO₂/largely crystalline HfO₂ with an oxide layer of 75% Ba and 25% Ti", "family": "dipole layers between amorphous silica and largely crystalline hafnia", "design": {"dopant": "Ba", "codopant": "Ti", "share": 25}, "added_cations_1e14_per_cm2": {"Ba": 5.44, "Ti": 1.81}, "method": "Learned potentials made this structure. NEP89 quenched the two films, and PET-MAD relaxed them, and then, with every mass set to 25 u, melted the middle of the stack at 5000 K, held it at 3200 K for 4.5 ps, cooled it to 1400 K in 9 ps and then to 100 K, and relaxed it. r²SCAN at 500 eV (PAW, Γ point, dipole correction) then relaxed it for up to 12 steps, towards 0.12 eV/Å. Atoms tagged 0 stayed where the potentials put them, and those tagged 2 moved as one body. The undoped stacks' and crystalline oxides' values were calculated beforehand in the DFT code, with the same PAW files. A threshold shift is the vacuum step of a blank, which is the same stack with a layer of HfO₂, less this stack's.", "check_against_measurements": "This method missed its check: for six elements, differences between mean shifts were 0.32 V off, where 0.25 was allowed and predicting no change gives 0.44. That supports a large change's direction, and not its size. The other quantities are unchecked. No measured shift was compared for Ba. Measured with Ti alone, in other stacks: about +0.25 V for 1 nm of its oxide (Maeng et al., Applied Physics Letters 96, 082905, 2010).", "limits": "There is no silicon channel, gate metal or fixed charge, and the layer was put at the interface by hand. The potentials have no explicit long-range electrostatics. PET-MAD's energies favour large dipoles more than r²SCAN's do, so it probably exaggerates differences between layers. The slab's free faces can set its gap. The melt's height is fixed by an assumed volume for each oxide, which the added thickness mostly repeats.", "note": "This is one small glass. Its step scatters from glass to glass by 0.6 to 1.2 V, depending on the layer, so only the mean of many is a prediction. A state's shares are as the DFT code divides it among the atoms, and another division would give other shares.", "zero_of_the_shifts": "The blank only adds HfO₂ to HfO₂, which should shift nothing, yet its vacuum step lies 0.26 ± 0.05 V from that of the stack with no layer, for an unknown cause. So the zero of these shifts is unsure by about that much, and those from the blank were mostly more negative than the measured ones.", "threshold_shift_of_all_cells_V": {"mean": -1.033, "standard_error": 0.081, "cells": 127, "mean_from_the_stack_with_no_layer": -0.768}, "r2SCAN": {"vacuum_step_hafnia_less_silica_eV": -0.236, "slab_gap_eV": 3.193, "highest_filled_state_shares": {"O": 0.95, "Si": 0.0, "Hf": 0.05, "Ba": 0.0, "Ti": 0.0}, "lowest_empty_state_shares": {"O": 0.23, "Si": 0.0, "Hf": 0.07, "Ba": 0.0, "Ti": 0.7}, "threshold_shift_V": -1.284, "largest_force_left_eV_per_angstrom": 0.035, "dopants": {"Ba": {"effective_coordination_number": 6.01, "oxygen_bond_angstrom": 2.76, "share_of_its_oxygens_on_Si": 0.61, "share_of_its_oxygens_on_Hf": 0.52}, "Ti": {"effective_coordination_number": 4.49, "oxygen_bond_angstrom": 1.895, "share_of_its_oxygens_on_Si": 0.11, "share_of_its_oxygens_on_Hf": 0.78}}, "Si_O_Si_bridges": 42, "oxygens_on_one_Si": 12, "O_O_bonds": 0}, "structure_from_the_learned_potentials": {"cell_angstrom": [10.5, 10.5, 30.0], "elements": "O Si O Si O O O Si O O Si Si O O Si Si O Si O Si O O O O O O Si O O Si Si O Si O O O O O O O O O Si O Si Si Si Si O O O O O O O O Si Si O O O O Si Si O O Si O O O O Si O O Hf O Hf O O O O O O O Hf Hf O Hf O O O O O O O O O O O Hf O Hf O O O Hf Hf O Hf O Hf O O O O Hf O O O O O Hf Hf Hf O Hf O Hf O O O O O Hf Hf O Hf Hf Hf O Hf O Hf O Ba O Ba Ba Ti O O O O O Ba O Ba O O O Ti Ba", "tags": "100110101110011100010110001110011100100000011001011110001000101100111110121121111111111222122111222222212111222122212121222111112221211222211122111111111111111111", "positions_angstrom": [[2.889, 2.204, 12.252], [8.084, 5.656, 6.817], [2.458, 1.23, 8.013], [1.498, 1.329, 12.038], [3.99, 6.272, 10.197], [4.621, 7.228, 5.722], [2.369, 3.292, 10.018], [8.967, 0.831, 7.401], [3.636, 7.475, 12.624], [5.888, 8.363, 10.883], [3.072, 3.61, 11.425], [7.81, 8.662, 7.019], [7.625, 8.585, 8.652], [8.528, 6.186, 11.104], [5.765, 1.401, 14.174], [6.644, 9.209, 9.799], [8.011, 5.58, 8.446], [2.859, 3.557, 5.984], [8.404, 7.239, 6.49], [7.931, 5.144, 12.255], [5.014, 1.647, 7.46], [8.319, 9.795, 13.044], [8.704, 1.755, 11.583], [6.356, 9.006, 6.387], [0.539, 3.223, 8.182], [4.599, 8.04, 8.185], [5.937, 2.962, 11.336], [9.579, 4.043, 10.2], [7.102, 4.065, 11.377], [5.016, 5.669, 6.136], [3.93, 6.607, 8.612], [7.455, 10.393, 10.558], [1.225, 7.383, 9.412], [2.514, 4.999, 12.067], [9.648, 1.973, 6.453], [4.716, 5.544, 7.714], [1.418, 0.821, 10.448], [10.43, 6.488, 9.17], [6.643, 5.344, 6.052], [5.637, 10.237, 8.975], [2.336, 6.854, 8.37], [2.965, 3.714, 7.596], [6.07, 1.26, 8.607], [5.855, 1.99, 12.613], [3.067, 6.49, 11.543], [10.417, 3.417, 6.663], [4.815, 8.59, 6.656], [8.527, 0.108, 11.714], [9.85, 0.458, 8.696], [9.912, 9.917, 11.094], [6.22, 7.362, 18.525], [0.479, 2.605, 12.174], [1.672, 7.213, 10.972], [3.967, 4.629, 5.389], [7.546, 1.38, 7.96], [0.984, 8.976, 9.261], [10.362, 10.037, 16.597], [3.644, 0.997, 6.871], [3.87, 9.921, 6.441], [9.304, 4.615, 6.432], [4.627, 3.879, 11.309], [1.226, 3.705, 5.68], [9.134, 5.574, 9.676], [9.556, 3.119, 11.559], [8.76, 9.914, 6.614], [3.258, 1.998, 5.624], [0.292, 10.313, 9.802], [10.315, 0.892, 15.686], [5.937, 2.172, 9.931], [9.184, 4.183, 12.757], [1.529, 0.076, 12.98], [2.073, 2.758, 8.548], [8.552, 3.533, 16.246], [3.232, 9.134, 22.789], [0.974, 9.457, 19.539], [10.196, 0.349, 19.99], [1.48, 8.019, 23.074], [8.03, 5.41, 20.329], [1.6, 8.003, 20.899], [3.305, 6.709, 18.544], [1.698, 5.488, 20.279], [7.241, 7.275, 15.777], [9.609, 5.981, 15.037], [1.747, 2.796, 18.701], [3.173, 1.818, 20.03], [2.068, 4.734, 18.408], [9.229, 2.258, 18.283], [10.23, 0.106, 24.177], [8.479, 4.204, 24.603], [4.978, 4.203, 24.611], [10.468, 7.507, 18.825], [8.482, 1.398, 24.552], [1.482, 9.458, 24.601], [4.19, 1.819, 18.291], [1.067, 5.403, 16.838], [1.533, 2.584, 21.048], [10.229, 9.134, 22.788], [8.479, 9.456, 24.603], [4.979, 6.647, 24.554], [3.231, 5.354, 24.179], [10.227, 1.357, 22.593], [3.232, 0.103, 24.18], [1.477, 6.648, 24.546], [8.395, 2.73, 20.884], [1.476, 1.399, 24.55], [10.03, 6.285, 20.38], [10.299, 2.389, 20.055], [3.88, 4.463, 17.539], [6.73, 0.104, 24.18], [3.232, 3.884, 22.788], [8.478, 2.768, 23.077], [8.516, 7.858, 20.877], [6.726, 3.885, 22.79], [3.232, 1.357, 22.597], [4.98, 9.455, 24.607], [5.319, 2.998, 17.116], [6.724, 6.608, 22.598], [10.472, 8.594, 15.811], [6.727, 9.136, 22.787], [4.98, 2.642, 20.875], [10.23, 6.606, 22.593], [8.478, 8.019, 23.077], [6.728, 5.353, 24.181], [3.299, 6.809, 20.511], [4.943, 8.006, 20.962], [10.178, 6.81, 16.778], [4.912, 2.294, 15.27], [4.983, 6.454, 17.252], [1.483, 4.206, 24.603], [3.231, 6.607, 22.596], [4.983, 1.398, 24.556], [6.783, 3.681, 18.581], [8.481, 6.645, 24.547], [8.321, 1.431, 16.394], [6.669, 7.002, 20.385], [10.231, 3.882, 22.788], [4.98, 8.017, 23.078], [1.482, 2.768, 23.076], [10.231, 5.354, 24.176], [7.297, 1.34, 14.698], [6.551, 3.898, 20.552], [2.655, 10.437, 19.827], [4.979, 2.767, 23.08], [6.728, 1.359, 22.596], [3.972, 9.932, 11.577], [8.592, 5.811, 17.458], [0.365, 3.645, 14.892], [6.053, 8.15, 13.708], [8.572, 4.048, 18.09], [1.166, 9.933, 17.581], [6.082, 4.918, 16.275], [4.423, 7.812, 16.059], [8.911, 10.126, 17.345], [10.114, 4.477, 19.26], [3.74, 10.199, 16.536], [5.251, 5.438, 20.468], [7.535, 0.189, 19.657], [7.227, 5.743, 13.538], [4.977, 10.498, 14.027], [6.622, 1.342, 17.379], [7.679, 5.671, 15.513], [0.007, 8.4, 13.234]]}, "structure_after_r2SCAN": {"cell_angstrom": [10.5, 10.5, 30.0], "elements": "O Si O Si O O O Si O O Si Si O O Si Si O Si O Si O O O O O O Si O O Si Si O Si O O O O O O O O O Si O Si Si Si Si O O O O O O O O Si Si O O O O Si Si O O Si O O O O Si O O Hf O Hf O O O O O O O Hf Hf O Hf O O O O O O O O O O O Hf O Hf O O O Hf Hf O Hf O Hf O O O O Hf O O O O O Hf Hf Hf O Hf O Hf O O O O O Hf Hf O Hf Hf Hf O Hf O Hf O Ba O Ba Ba Ti O O O O O Ba O Ba O O O Ti Ba", "tags": "100110101110011100010110001110011100100000011001011110001000101100111110121121111111111222122111222222212111222122212121222111112221211222211122111111111111111111", "positions_angstrom": [[2.924, 2.238, 12.215], [8.084, 5.656, 6.817], [2.458, 1.23, 8.013], [1.542, 1.345, 11.974], [3.999, 6.28, 10.196], [4.621, 7.228, 5.722], [2.394, 3.34, 10.0], [8.967, 0.831, 7.401], [3.653, 7.515, 12.63], [5.915, 8.375, 10.894], [3.114, 3.648, 11.4], [7.81, 8.662, 7.019], [7.625, 8.585, 8.652], [8.586, 6.242, 11.059], [6.089, 1.617, 14.173], [6.653, 9.22, 9.803], [8.011, 5.58, 8.446], [2.859, 3.557, 5.984], [8.404, 7.239, 6.49], [8.038, 5.219, 12.233], [5.014, 1.647, 7.46], [8.33, 9.89, 13.032], [8.704, 1.814, 11.523], [6.356, 9.006, 6.387], [0.539, 3.223, 8.182], [4.599, 8.04, 8.185], [5.999, 3.03, 11.299], [9.588, 4.054, 10.163], [7.122, 4.17, 11.408], [5.016, 5.669, 6.136], [3.93, 6.607, 8.612], [7.472, 10.415, 10.537], [1.227, 7.384, 9.414], [2.556, 5.022, 12.084], [9.648, 1.973, 6.453], [4.716, 5.544, 7.714], [1.428, 0.889, 10.37], [10.43, 6.488, 9.17], [6.643, 5.344, 6.052], [5.637, 10.237, 8.975], [2.336, 6.854, 8.37], [2.965, 3.714, 7.596], [6.07, 1.26, 8.607], [5.953, 2.033, 12.556], [3.09, 6.536, 11.546], [10.417, 3.417, 6.663], [4.815, 8.59, 6.656], [8.545, 0.171, 11.688], [9.85, 0.458, 8.696], [9.934, 9.982, 11.087], [6.682, 7.842, 18.36], [0.51, 2.599, 12.139], [1.675, 7.195, 10.966], [3.967, 4.629, 5.389], [7.546, 1.38, 7.96], [0.984, 8.976, 9.261], [10.818, 10.439, 16.397], [3.644, 0.997, 6.871], [3.87, 9.921, 6.441], [9.304, 4.615, 6.432], [4.666, 3.912, 11.283], [1.226, 3.705, 5.68], [9.148, 5.582, 9.656], [9.599, 3.144, 11.534], [8.76, 9.914, 6.614], [3.258, 1.998, 5.624], [0.316, 10.332, 9.788], [10.745, 1.288, 15.473], [5.979, 2.227, 9.898], [9.281, 4.241, 12.709], [1.66, 0.048, 12.844], [2.073, 2.758, 8.548], [9.026, 3.921, 16.092], [3.734, 9.636, 22.618], [1.432, 9.906, 19.348], [10.68, 0.793, 19.834], [1.982, 8.522, 22.904], [8.535, 5.892, 20.162], [2.077, 8.484, 20.724], [3.755, 7.142, 18.4], [2.174, 5.955, 20.155], [7.73, 7.627, 15.615], [10.069, 6.34, 14.871], [2.247, 3.209, 18.563], [3.666, 2.246, 19.924], [2.521, 5.16, 18.297], [9.744, 2.677, 18.121], [10.733, 0.609, 24.007], [8.981, 4.706, 24.433], [5.48, 4.706, 24.44], [10.956, 7.916, 18.64], [8.984, 1.9, 24.382], [1.985, 9.96, 24.43], [4.706, 2.183, 18.217], [1.552, 5.784, 16.678], [2.036, 3.069, 20.889], [10.732, 9.636, 22.617], [8.981, 9.958, 24.432], [5.482, 7.149, 24.383], [3.734, 5.856, 24.009], [10.729, 1.859, 22.422], [3.734, 0.605, 24.009], [1.979, 7.15, 24.376], [8.906, 3.211, 20.713], [1.978, 1.902, 24.379], [10.53, 6.743, 20.238], [10.81, 2.825, 19.914], [4.379, 4.841, 17.533], [7.233, 0.607, 24.009], [3.735, 4.386, 22.618], [8.981, 3.271, 22.907], [9.02, 8.358, 20.699], [7.228, 4.387, 22.619], [3.734, 1.859, 22.427], [5.483, 9.957, 24.436], [5.79, 3.362, 17.026], [7.227, 7.11, 22.427], [10.895, 8.968, 15.662], [7.23, 9.638, 22.617], [5.476, 3.137, 20.719], [10.732, 7.108, 22.422], [8.981, 8.522, 22.906], [7.231, 5.855, 24.011], [3.779, 7.294, 20.357], [5.436, 8.492, 20.788], [10.66, 7.186, 16.637], [5.281, 2.6, 15.22], [5.447, 6.785, 17.184], [1.985, 4.708, 24.432], [3.734, 7.109, 22.425], [5.486, 1.9, 24.385], [7.292, 4.068, 18.451], [8.984, 7.147, 24.376], [8.778, 1.832, 16.211], [7.17, 7.498, 20.211], [10.733, 4.384, 22.617], [5.482, 8.519, 22.908], [1.984, 3.27, 22.905], [10.733, 5.856, 24.006], [7.663, 1.718, 14.553], [7.051, 4.387, 20.402], [3.121, 10.871, 19.64], [5.481, 3.269, 22.909], [7.231, 1.861, 22.425], [4.147, 10.078, 11.814], [9.073, 6.191, 17.299], [0.838, 4.047, 14.691], [6.188, 8.218, 13.692], [9.084, 4.431, 17.958], [1.626, 10.355, 17.382], [6.533, 5.269, 16.191], [4.826, 8.029, 15.924], [9.386, 10.553, 17.179], [10.631, 4.911, 19.108], [4.3, 10.461, 16.684], [5.762, 5.928, 20.283], [8.023, 0.678, 19.564], [7.485, 5.922, 13.524], [5.341, 10.685, 14.2], [7.116, 1.736, 17.253], [8.135, 6.001, 15.428], [0.035, 8.433, 13.175]]}, "run_times": ["melt and quench of 2 cells with the learned potential PET-MAD, 64 runs (162 atoms): 2,388 to 5,431 s each on 4 vCPUs (AMD EPYC, Intel Xeon).", "r²SCAN relaxation, 127 runs (162 atoms): 102 to 823 s each on 16 vCPUs (AMD EPYC, Intel Xeon).", "HSE06 single point, 4 runs (162 atoms): 502 to 1,070 s each on 16 vCPUs (AMD EPYC, Intel Xeon)."]}